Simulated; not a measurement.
{"formula": "C15H10N4O2", "space_group": "P-1", "property": "band gap", "method": {"name": "HSE06, without phonons or spin–orbit coupling, but for the values that name the coupling", "program": "dft", "known_error": ""}, "notes": ["HSE06's band edges were sought on its k-mesh, at points where the ground state's bands lie at or near their edges, and where its own levels pointed to a narrower gap. So a place that symmetry doesn't fix is usually taken from those bands, and is only rough.", "Coordinates of k are in the reciprocal axes of the conventional cell."], "values": {"band_gap_eV": 3.76, "gap_type": "indirect, but nearly direct", "valence_top_at": "zone-boundary point k = (0, 0, 0.5)", "conduction_bottom_at": "near k = (0.16, 0.27, 0.4)", "least_direct_gap_eV": 3.77, "least_direct_gap_at": "near k = (0.05, 0.12, −0.1)", "band_gap_with_spin_orbit_eV": 3.76}, "structure": {"cell": {"a": 5.619, "b": 8.001, "c": 13.276, "alpha": 74.92, "beta": 88.02, "gamma": 91.05}, "sites": [["C", "2i", 0.0299, 0.1594, 0.063], ["C", "2i", 0.0488, 0.6218, 0.094], ["C", "2i", 0.0767, 0.5404, 0.6999], ["C", "2i", 0.1291, 0.4136, 0.2524], ["C", "2i", 0.1611, 0.3321, 0.8603], ["C", "2i", 0.1947, 0.4941, 0.1496], ["C", "2i", 0.2211, 0.4144, 0.7559], ["C", "2i", 0.2473, 0.0175, 0.6222], ["C", "2i", 0.2547, 0.1563, 0.5337], ["C", "2i", 0.274, 0.823, 0.8483], ["C", "2i", 0.3125, 0.1982, 0.9194], ["C", "2i", 0.3604, 0.7536, 0.4222], ["C", "2i", 0.364, 0.8927, 0.3339], ["C", "2i", 0.4382, -0.0043, 0.6873], ["C", "2i", 0.4495, 0.2715, 0.5114], ["H", "2i", 0.1243, 0.6047, 0.6191], ["H", "2i", 0.0953, 0.9286, 0.6413], ["H", "2i", 0.1059, 0.1737, 0.4825], ["H", "2i", 0.2411, 0.3132, 0.2957], ["H", "2i", 0.2083, 0.6639, 0.4378], ["H", "2i", 0.2185, 0.9139, 0.2809], ["H", "2i", 0.335, 0.0165, 0.0617], ["H", "2i", 0.355, 0.4607, 0.1122], ["H", "2i", 0.3814, 0.3757, 0.7213], ["H", "2i", 0.4531, 0.3803, 0.4426], ["O", "2i", 0.4479, 0.8538, 0.7739], ["O", "2i", 0.4998, 0.155, 0.883], ["N", "2i", 0.0725, 0.9148, 0.8446], ["N", "2i", 0.1029, 0.7112, 0.9917], ["N", "2i", 0.2342, 0.1174, 0.0198], ["N", "2i", 0.305, 0.6979, 0.9338]], "relaxed_in": "r²SCAN+rVV10", "starting_structure": "a measured one from the Crystallography Open Database"}, "ground_state": {"method": "r²SCAN+rVV10", "program": "dft", "energy_above_hull_meV_per_atom": 234, "band_gap_eV": 2.96, "magnetic_order": "none"}, "notes_on_the_results": {"notes": ["Spin–orbit coupling doesn't change the gap in r²SCAN on this structure, and so is taken not to change HSE06's.", "The remaining notes are on the crystal's structure and ground state.", "Its volume ends 7% smaller than in the measured structure from which it began. The calculation leaves out thermal and zero-point expansion."]}, "run_times": {"this_property": ["HSE06 single point with band energies (62 atoms, 24 k-points, bands at 7 k-points): 27 s on 32 vCPUs (AMD EPYC).", "r²SCAN single point, 2 runs (62 atoms): 7 s (24 k-points) and 17 s (80 k-points) on 16 vCPUs (AMD EPYC).", "r²SCAN single point with band energies, 2 runs (62 atoms, 24 k-points): 14 s (bands at 69 k-points) and 37 s (bands at 104 k-points) on 16 vCPUs.", "r²SCAN+SOC single point with band energies (62 atoms, 24 k-points, with a search for the band edges over many further k-points): 75 s on 16 vCPUs (Intel Xeon).", "Together these used 54 vCPU-minutes.", "Of these, the runs added for a study of the band edges with spin–orbit coupling (methods run: r²SCAN, r²SCAN+SOC) used 40 vCPU-minutes.", "A calculation may also rest on runs that weren't added for it."]}}